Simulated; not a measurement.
{"formula": "TlPb2LaSe4", "space_group": "P2/m", "property": "refractive index and optical absorption", "method": {"name": "r²SCAN+rVV10 by independent particles, moved to HSE06's gap, without excitons, local fields, phonons or spin–orbit coupling", "program": "dft", "known_error": "In our test on PbTe, whose gap spin–orbit coupling nearly closes, this method falsely made it a solar cell of 28% efficiency."}, "notes": ["The onsets share the error of HSE06's gap. In our tests on 56 compounds of Tl, Pb or Bi, HSE06 without spin–orbit coupling missed the measured gap by 0.5 eV on average, and was usually too wide.", "The remaining notes are on the crystal's structure and ground state.", "The ground state's two gaps alone don't show whether spin–orbit coupling has inverted the bands.", "Without spin–orbit coupling, the gap in r²SCAN+rVV10 of a compound of Pb, Bi or Po can be far wider than the real one, as it is in PbTe and Bi₂Te₃.", "With spin–orbit coupling a gap in r²SCAN+rVV10 is usually too narrow, unless the bands are inverted, so it needn't be nearer the real one than the gap without."], "caution": "Some of these results are doubtful; see the notes after them.", "structure": {"cell": {"a": 7.535, "b": 4.383, "c": 7.629, "beta": 108.77}, "sites": [["Tl", "1a", 0, 0, 0], ["Pb", "1e", 0.5, 0.5, 0], ["Pb", "1g", 0.5, 0, 0.5], ["La", "1f", 0, 0.5, 0.5], ["Se", "2m", 0.2463, 0, 0.7371], ["Se", "2n", 0.2545, 0.5, 0.2677]], "relaxed_in": "r²SCAN+rVV10", "starting_structure": "a calculated one from the Alexandria database"}, "values": {"refractive_index_at_long_wavelengths": 3.3, "electronic_permittivity": 10.9, "refractive_index_at_589_nm": 3.95, "refractive_index_at_589_nm_by_polarisation": {"nearly perpendicular to the bc plane": 3.91, "along b": 3.94, "at 4° from c": 3.99}, "birefringence_at_long_wavelengths": 0.055, "birefringence_at_589_nm": 0.081, "abbe_number": null, "onset_of_direct_absorption_at_1_per_μm_eV": 1.48, "onset_above_band_gap_eV": 0.32, "onset_of_direct_absorption_at_10_per_μm_eV": 2.28, "direct_absorption_at_589_nm_per_μm": 6.4, "efficiency_of_an_ideal_solar_cell_0.5_μm_thick_by_direct_absorption_percent": 25.5}, "ground_state": {"method": "r²SCAN+rVV10", "program": "dft", "energy_above_hull_meV_per_atom": 46, "magnetic_order": "none"}, "notes_on_the_results": {"notes": ["Spin–orbit coupling takes much of HSE06's gap, so this spectrum, which lacks it, may be far from the real one.", "Every transition is moved up by 0.20 eV, which makes the least direct gap 1.20 eV, as in HSE06. The band gap in HSE06 is 1.16 eV, and without phonons nothing is absorbed between the two.", "The transition across r²SCAN+rVV10's least direct gap, at Γ, is allowed: its Kane energy 2|p|²/m is 1.02 eV, as a mean over polarisations.", "Some polarisation reaches 1 per μm at 1.29 eV, and at 1.55 eV all of them do, a spread of 0.26 eV. The first polarisation lies at 35° from a and the last at 30° from a, 65° apart.", "Up to 8 eV, the mean ε₂, smoothed by 0.1 eV, has a peak of 27 at 3.9 eV.", "Light of 589 nm lies above the direct gap, so the index there is the real part of a complex one, which we haven't tested and which can change fast with the wavelength. The mean index rises by 0.2354 from 656 to 486 nm, for an Abbe number of 12.5, which doesn't count, since the crystal absorbs at or near those wavelengths.", "Sunlight (AM1.5G) offers 41.9 mA/cm² above the band gap of 1.16 eV, of which a film 500 nm thick on a mirror, with no reflection at its front, absorbs 32.2. With only the radiative loss of a perfect absorber with that gap, a film's efficiency would be 25.5%.", "If p, d or f levels of Tl and Pb form a band edge, spin–orbit coupling mixes them, which can shrink the spread between polarisations. r²SCAN+rVV10 misplaces the f levels of La, so the transitions from or to them are unreliable.", "Spin–orbit coupling, which is left out, narrows the least direct gap by 0.46 eV, and may move the onsets by as much. The absorption at 589 nm could then be much stronger. A solar cell's efficiency could be far from this one.", "Spin–orbit coupling may invert these bands, which would make this spectrum's edge false."]}, "run_times": {"this_property": ["HSE06 single point with band energies (8 atoms, 54 k-points, bands at 5 k-points): 33 s on 16 vCPUs (Intel Xeon).", "r²SCAN+rVV10 single point with independent-particle optics (8 atoms, 128 k-points, 113 bands, k·p interpolation between the k-points): 1.9 min on 4 vCPUs (Intel Xeon).", "r²SCAN+rVV10 single point with independent-particle optics (8 atoms, 128 k-points, 1 k-point for the optics, 26 empty bands): 58 s on 4 vCPUs (Intel Xeon).", "Together these used 20 vCPU-minutes."]}}